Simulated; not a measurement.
{"formula": "Ca2Sb2S5", "space_group": "P2_1/c", "property": "point defect", "of": {"defect": "Sb vacancy", "site": ["Sb", "4e", 0.124, 0.7421, 0.5721]}, "method": {"name": "HSE06 supercell at one k-point, with the atoms held where r²SCAN+rVV10 left them after a search in PBEsol, and corrected for its size", "program": "VASP 6.6.1, with our DFT code for the band gap and the permittivities, and pydefect 0.10.1 for the correction", "known_error": "This sort of defect wasn't checked systematically, but donors' levels deeper than 0.1 eV were 0.3 eV from measured ones on average, and anion vacancies' 0.5 eV; it binds localised holes less deeply than our study in r²SCAN, by up to 2 eV in the widest gaps."}, "notes": ["Charges from +3 to −3 were calculated, in a supercell of 72 atoms whose images lie 11.4 Å apart. There, at one mean-value k-point, away from Γ, VASP relaxed 30 defect structures with PBEsol, and then, with r²SCAN+rVV10, the best at each charge that the defect held. A relaxation stops, often at its first step in the second functional, once it is predicted to gain under 4 meV more in the first or 8 meV in the second, and that gain is counted. One that runs out of steps may have up to 50 meV left. The size correction (after Kumagai and Oba) uses a static permittivity of 12.1 to 19.0 by axis. Of two sites it is on the one that is lowest at a charge of −3, by 0.69 eV in PBEsol. Its other charges were started only there, and on another site its levels may differ.", "At a charge of −1 or above, the vacancy's holes can bond the anions around it in many ways. So further starting structures brought those anions together, or moved one towards the empty site. The most promising new structures, if any, were also relaxed in r²SCAN+rVV10, and count where it finds them clearly lower. A still lower one isn't ruled out.", "Only the nearest neighbours are listed, so longer bonds may be left out.", "The remaining notes are on the crystal's structure and ground state.", "The gap in r²SCAN+rVV10 is typically 20 to 30% too narrow, by our tests."], "caution": "Some of these results are doubtful; see the notes after them.", "structure": {"cell": {"a": 15.04, "b": 5.689, "c": 11.33, "beta": 111.17}, "sites": [["Ca", "4e", 0.1059, 0.2211, 0.3068], ["Ca", "4e", 0.3342, 0.231, 0.1672], ["Sb", "4e", 0.124, 0.7421, 0.5721], ["Sb", "4e", 0.3846, 0.6596, 0.9467], ["S", "4e", 0.0976, 0.7225, 0.2754], ["S", "4e", 0.1209, 0.191, 0.0633], ["S", "4e", 0.2983, 0.7309, 0.1581], ["S", "4e", 0.3044, 0.2206, 0.4033], ["S", "4e", 0.4998, 0.0111, 0.6534]], "relaxed_in": "r²SCAN+rVV10", "starting_structure": "a measured one from the Crystallography Open Database"}, "values": {"host_band_gap_eV": 2.14, "stable_charges": [1, -1, -2, -3], "transition_levels": [{"charges": "+1/-1", "above_valence_band_eV": 0.84, "below_conduction_band_eV": 1.3}, {"charges": "-1/-2", "above_valence_band_eV": 1.18, "below_conduction_band_eV": 0.96}, {"charges": "-2/-3", "above_valence_band_eV": 1.38, "below_conduction_band_eV": 0.76}]}, "ground_state": {"method": "r²SCAN+rVV10", "program": "our DFT code", "energy_above_hull_meV_per_atom": 1, "magnetic_order": "none"}, "notes_on_the_results": {"notes": ["VASP then ran HSE06 on seven of the defect's structures and on the perfect cell, with the atoms held. Those are the states that were stable in r²SCAN or might become so, and the hybrid hasn't tested any other charge. The valence-band top is the perfect cell's highest level, moved by r²SCAN's step from its k-point to the true top, and the gap of 2.1 eV is HSE06's by our DFT code. These values leave out spin–orbit coupling, which narrows the ground state's gap by 0.05 eV.", "As the Fermi level rises through the gap, the defect's charge goes from +1 to −1, then −2, then −3. (+1/−1) lies 0.84 eV above the valence-band top and 1.30 eV below the conduction-band bottom. It takes more than one electron at once (negative U), and there the charge 0 lies 0.38 eV higher. (−1/−2) lies 1.18 eV above the valence-band top and 0.96 eV below the conduction-band bottom. (−2/−3) lies 1.38 eV above the valence-band top and 0.76 eV below the conduction-band bottom.", "Counting from the valence-band top, the study from r²SCAN+rVV10's energies, in the same gap, has (+1/−1) at 0.61 eV; (−1/−2) unsettled at 0.85 eV; (−2/−3) at 1.32 eV. That study's energy at a charge of −2 isn't plain r²SCAN's, whose self-interaction tends to spread a carrier. The trapped hole's energy is taken from its orbital, as calculated in the same structure without that carrier.", "At a charge of −3, its 3 nearest S (at first 2.45 to 2.48 Å away) move by up to 0.4 Å outwards. At a charge of −2, with one unpaired electron and 82% of the atoms' spin on one Sb and four S, its 3 nearest S (at first 2.45 to 2.48 Å away) move by up to 0.5 Å outwards. At a charge of −1, its 3 nearest S (at first 2.45 to 2.48 Å away) move by up to 0.7 Å outwards and 0.1 Å inwards. At a charge of +1, one S atom nearby moves 2.0 Å, into the empty site, and then has 2 S at 2.09 Å.", "With self-interaction taken out, the study in r²SCAN traps a hole 1.32 eV from the valence-band top, at a charge of −2. Methods can differ by half an eV or more on such a carrier, even on one structure.", "The charge −2 is stable by only 0.10 eV, which is within this method's error, so it may not be stable at all."]}, "run_times": {"this_property": ["Our DFT code, r²SCAN single point (36 atoms, 12 k-points): 28 s on 4 vCPUs (AMD EPYC).", "Our DFT code, r²SCAN single point (36 atoms, 48 k-points): 23 s on 16 vCPUs (AMD EPYC).", "Our DFT code, r²SCAN single point with band energies, 6 runs (36 atoms, 12 k-points): from 13 s (bands at 10 k-points) to 52 s (bands at 60 k-points) on 16 vCPUs (AMD EPYC), summing to 2.6 min.", "Our DFT code, HSE06 single point with band energies (36 atoms, 12 k-points, bands at 2 k-points): 3.6 min on 32 vCPUs (Intel Xeon).", "Our DFT code, r²SCAN single point with band energies (36 atoms, 30 k-points, bands at 4 k-points): 25 s on 16 vCPUs (Intel Xeon).", "Our DFT code, r²SCAN DFPT Γ-point phonons, permittivity and Born charges with their ground state (36 atoms, 18 k-points): 92 min on 16 vCPUs (Intel Xeon).", "pydefect, finite-size charge corrections, 47 runs: 2 to 7 s each on 4 vCPUs, summing to 1.9 min.", "Its runs, timed or not, include those on the perfect crystal, and the semilocal search for the defect's structures."]}}